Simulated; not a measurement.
{"formula": "Pb4Zr3TiO12", "space_group": "P1", "property": "doping limits", "method": {"name": "r²SCAN supercells of the charged native defects, at one k-point, corrected for their size, and set against HSE06's band edges", "program": "VASP 6.6.1, with our DFT code for the band edges and the permittivity, and pydefect 0.10.1 for the correction", "known_error": "Where two crystals' limits differed by 0.75 eV or more, the one with the lower value had reached the higher measured carrier density in 26 of 26 p-type pairs, mostly against three oxides, and 36 of 47 n-type ones, and in wide gaps the limits can be too hopeful by 0.7 eV or more."}, "notes": ["A limit is the Fermi level at which the first of these native defects costs nothing, and says nothing of whether a dopant dissolves or is shallow.", "The remaining notes are on the crystal's structure and ground state.", "In a wide-gap oxide of Ti, V, Nb, Ta, Mo or W, the gap in r²SCAN is typically 0 to 15% below the measured edge of absorption, by our tests.", "With spin–orbit coupling a gap in r²SCAN is usually too narrow, so it needn't be nearer the real one than the gap without."], "caution": "Some of these results are doubtful; see the notes after them.", "values": {"host_band_gap_eV": 3.97, "p_type_limit_above_valence_band_eV": null, "n_type_limit_below_conduction_band_eV": null, "growth_for_these_limits": "the best for each doping", "are_only_lower_bounds": true}, "structure": {"cell": {"a": 5.81, "b": 5.876, "c": 10.075, "alpha": 73.4, "beta": 90.15, "gamma": 60.12}, "sites": [["Pb", "1a", 0, 0, 0], ["Pb", "1a", 0.2376, 0.5019, 0.7444], ["Pb", "1a", 0.4798, 0.0087, 0.476], ["Pb", "1a", 0.7277, 0.5178, 0.2364], ["Zr", "1a", 0.1369, 0.6946, 0.3721], ["Zr", "1a", 0.6442, 0.6903, 0.8777], ["Zr", "1a", 0.892, 0.1885, 0.6255], ["Ti", "1a", 0.3901, 0.1994, 0.1219], ["O", "1a", 0.0122, 0.8871, 0.5159], ["O", "1a", 0.0321, 0.3847, 0.0228], ["O", "1a", 0.0361, 0.3901, 0.4848], ["O", "1a", 0.2971, 0.8864, 0.7402], ["O", "1a", 0.3059, 0.9024, 0.2602], ["O", "1a", 0.3111, 0.3876, 0.2541], ["O", "1a", 0.5038, 0.9061, 0.0148], ["O", "1a", 0.5144, 0.39, 0.5116], ["O", "1a", 0.5263, 0.3901, -0.0004], ["O", "1a", 0.7748, 0.9036, 0.2382], ["O", "1a", 0.8227, 0.8853, 0.7706], ["O", "1a", 0.82, 0.3858, 0.7708]], "relaxed_in": "r²SCAN", "starting_structure": "a calculated one from the Materials Project"}, "ground_state": {"method": "r²SCAN", "program": "our DFT code", "energy_above_hull_meV_per_atom": 35, "magnetic_order": "none"}, "notes_on_the_results": {"notes": ["The limits are from vacancies of Pb, Zr, Ti and O; interstitial Pb, Zr, Ti and O; the antisites O on Zr, O on Ti, O on Pb, Zr on O, Zr on Pb, Ti on O, Ti on Pb, Pb on O, Pb on Zr and Pb on Ti. Of the sites of Pb and O, only three each were calculated. Net charges are in brackets, with any spin. With its electrons paired, each is taken at its usual charges, or, if it has none, at growing charges of both signs, up to one that is too great for it, and beyond 4 only as far as its ions' full charges lead. Unpaired electrons are tried where one of those states has a level for them. A listed state needn't be the defect's stable one anywhere in the gap, and at a high charge may include carriers that the host traps beside it. The supercell has 60 atoms, and its images lie 10.1 Å apart. There, at one mean-value k-point, away from Γ, VASP relaxed 204 defect structures with PBEsol, and then, with r²SCAN, each defect's best at each charge that it held. A relaxation stops, often at its first step in the second functional, once it is predicted to gain under 4 meV more in the first or 8 meV in the second, and that gain is counted. One that runs out of steps may have up to 50 meV left. The size correction (after Kumagai and Oba) uses a static permittivity of 36 to 136 by axis.", "Aligned by the mean electrostatic potential, HSE06's valence-band top lies 0.44 eV below r²SCAN's, and its conduction-band bottom 0.37 eV above r²SCAN's, whose gap is 3.17 eV with the supercell's settings. These values leave out spin–orbit coupling, which narrows the ground state's gap by 0.10 eV. HSE06 can make a gap this wide too narrow, and both limits too hopeful. In our tests the limits were up to 0.7 eV too hopeful in main-group oxides and nitrides, and the gaps fell shortest in salts, while those of titanates and a tantalate were about right. The chemical potentials are bounded by the crystal's competing phases, calculated in our DFT code with r²SCAN at 0 K, and by O₂ at 1000 K and 1 bar, with free energies from CODATA and the NIST-JANAF tables. Any lower form of its own formula is ignored. These energies put the crystal 35 meV per atom above its competing phases of other formulas, so it is taken as level with them, which narrows the chemical potentials' range or fixes them.", "p-type limit: not settled, since the whole cell rearranged around one form of Ti on O (6+), which might pin first. The structures that did settle put it at 0.88 eV or more, counted from the valence-band top into the gap. With the Fermi level at that value, the O vacancy (2+) costs nothing. This is with chemical potentials, counted from the elements at 0 K, of −1.40 eV for Pb, −9.03 eV for Zr, −8.02 eV for Ti and −1.10 eV for O, in equilibrium with O₂ gas at 1000 K and 1 bar, solid PbO from the Materials Project, solid ZrO₂ from the Materials Project and solid PbTiO₃ from the Materials Project.", "In that growth, with the Fermi level at the valence-band top, the formation energies, in the order in which the donors would pin it, are −1.76 eV for the O vacancy (2+), −2.30 eV for interstitial Ti (4+), −1.14 eV for Zr on Pb (2+), −3.26 eV for Ti on O (6+), −3.17 eV for Ti on O (7+, spin 1/2), −1.58 eV for interstitial Pb (4+), −1.56 eV for Pb on O (4+), −1.94 eV for interstitial Zr (5+, spin 1/2), −1.47 eV for interstitial Zr (4+), −0.48 eV for Ti on Pb (2+), −0.45 eV for Ti on O (5+, spin 1/2), 0.10 eV for interstitial Pb (3+, spin 1/2), 0.12 eV for interstitial Ti (3+, spin 1/2), 1.27 eV for Ti on O (4+), 1.44 eV for Pb on O (3+, spin 1/2), 1.70 eV for interstitial Zr (3+, spin 1/2), 2.79 eV for Zr on O (4+), 1.43 eV for interstitial Pb (2+), 3.33 eV for O on Zr (4+), 3.90 eV for O on Zr (3+, spin 1/2), 4.92 eV for Ti on O (3+, spin 1/2), 5.81 eV for Zr on O (3+, spin 1/2), 3.92 eV for O on Pb (2+), 3.94 eV for Pb on O (2+), 2.31 eV for Ti on Pb (+, spin 1/2), 4.93 eV for O on Zr (2+, spin 1), 5.65 eV for O on Ti (2+), 7.71 eV for Ti on O (2+, spin 1), 4.47 eV for O on Pb (+, spin 1/2), 4.64 eV for interstitial Pb (+, spin 1/2), 5.49 eV for O on Zr (+, spin 1/2), 6.27 eV for O on Ti (+, spin 1/2) and 7.09 eV for Pb on O (+, spin 1/2). Where a defect costs more at a greater charge, by these energies it never takes that charge with the Fermi level in the gap. For a lower form of O on Zr (4+), O on Ti (4+), O on Ti (3+), Zr on O (2+), Zr on O (6+), Zr on O (5+), a lower form of Ti on O (2+, spin 1), a lower form of Ti on O (4+), Ti on O (+) and a lower form of Ti on O (5+, spin 1/2) there is only a rough estimate from PBEsol, by which each would pin the Fermi level later. Around the O vacancy (2+), its nearest Zr (at first 2.04 Å away) moves about 0.25 Å outwards, its nearest Ti (at first 2.12 Å away) moves about 0.1 Å outwards, and its nearest Pb (at first 2.45 Å away) moves about 0.3 Å outwards.", "n-type limit: not settled, since the whole cell rearranged around one form of O on Zr (6−), which might pin first. The structures that did settle put it at 1.30 eV or more, counted from the conduction-band bottom into the gap. With the Fermi level at that value, the Zr vacancy (4−) costs nothing. This is with chemical potentials, counted from the elements at 0 K, of 0.00 eV for Pb, −6.23 eV for Zr, −5.23 eV for Ti and −2.50 eV for O, in equilibrium with elemental Pb, solid PbO from the Materials Project, solid ZrO₂ from the Materials Project and solid PbTiO₃ from the Materials Project.", "In that growth, with the Fermi level at the conduction-band bottom, the formation energies, in the order in which the acceptors would pin it, are −5.21 eV for the Zr vacancy (4−), −2.55 eV for the Pb vacancy (2−), −4.39 eV for the Ti vacancy (4−), −4.24 eV for O on Pb (4−), −1.69 eV for interstitial O (2−), −1.45 eV for Pb on Zr (2−), −2.82 eV for O on Zr (5−, spin 1/2), −1.51 eV for O on Pb (3−, spin 1/2), −0.96 eV for Pb on Ti (2−), −2.55 eV for O on Zr (6−), −1.21 eV for the Zr vacancy (3−, spin 1/2), −1.01 eV for the Ti vacancy (3−, spin 1/2), −1.28 eV for O on Zr (4−), −1.02 eV for O on Ti (4−), 0.64 eV for O on Pb (2−), 1.89 eV for O on Zr (3−, spin 1/2), 0.69 eV for Pb on Zr (−, spin 1/2), 2.21 eV for O on Ti (3−, spin 1/2), 0.93 eV for Pb on Ti (−, spin 1/2), 1.09 eV for interstitial O (−, spin 1/2), 4.08 eV for O on Zr (2−), 5.12 eV for O on Ti (2−), 5.31 eV for Pb on O (2−), 4.55 eV for O on Pb (−, spin 1/2), 6.31 eV for Pb on O (−, spin 1/2), 7.21 eV for O on Zr (−, spin 1/2) and 8.22 eV for O on Ti (−, spin 1/2). Where a defect costs more at a greater charge, by these energies it never takes that charge with the Fermi level in the gap. For O on Ti (6−), a lower form of O on Ti (3−, spin 1/2), Zr on O (2−), Zr on O (4−), Ti on O (2−), Ti on O (4−) and Pb on O (4−) there is only a rough estimate from PBEsol, by which each would pin the Fermi level later. Around the Zr vacancy (4−), its 6 nearest O (at first 2.01 to 2.26 Å away) move about 0.1 Å outwards.", "O on Pb (4+) and O on Pb (3+) are left out, since each doesn't hold that charge here, and takes electrons from the valence band or from distant atoms. Whether a defect holds a charge was tested only in PBEsol or r²SCAN, so a state that is left out might be held with the Fermi level between r²SCAN's band edge and HSE06's. Ti on Zr wasn't calculated, being neutral at the ions' usual charges. But such an added ion may take another charge, so a limit may be too hopeful. A hole or an electron in a wide orbital that is made of a band's own states is taken to move with that band's edge from r²SCAN to HSE06. The formation energies above include that change, which is 0.44 eV for Ti on O (7+, spin 1/2), 0.44 eV for the Zr vacancy (3−, spin 1/2) and 0.44 eV for O on Pb (−, spin 1/2).", "Another form of this crystal is 4 meV per atom lower, so this one may be unstable to a distortion that this supercell can't hold."]}, "run_times": {"this_property": ["Our DFT code, r²SCAN single point (20 atoms, 32 k-points): 38 s on 4 vCPUs (Intel Xeon).", "Our DFT code, HSE06 single point with band energies (20 atoms, 24 k-points, bands at 3 k-points): 2.1 min on 16 vCPUs (AMD EPYC).", "Our DFT code, r²SCAN single point with band energies (20 atoms, 75 k-points, bands at 4 k-points): 14 s on 16 vCPUs (AMD EPYC).", "Our DFT code, r²SCAN DFPT Γ-point phonons, permittivity and Born charges with their ground state (20 atoms, 32 k-points, further k-points of its own for the field's response): 1.8 min on 16 vCPUs (AMD EPYC).", "Our DFT code, r²SCAN DFPT Γ-point phonons with their ground state (20 atoms, 140 k-points): 4.0 min on 16 vCPUs (AMD EPYC).", "pydefect, finite-size charge corrections, 267 runs: 1 to 3 s each on 4 vCPUs, summing to 8.8 min.", "Its runs, timed or not, include those on the perfect crystal, and any on an element, but not those behind its hull of competing phases."]}}